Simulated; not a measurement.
{"formula": "C10H8CaF4O6", "space_group": "C2/c", "property": "band gap", "method": {"name": "HSE06, without phonons or spin–orbit coupling, but for the values that name the coupling", "program": "dft", "known_error": "In our tests on crystals other than halides to which it gave 4 to 6 eV, HSE06 missed 14 measured band gaps by 0.4 eV on average, nearly always too narrow, and 28 edges of absorption by as much, either way."}, "notes": ["Coordinates of k are in the reciprocal axes of the conventional cell."], "caution": "The crystal's structure or ground state is in some doubt; see the notes after the results.", "structure": {"cell": {"a": 10.352, "b": 17.666, "c": 7.601, "beta": 100.83}, "sites": [["Ca", "4e", 0, 0.0305, 0.25], ["H", "8f", 0.1786, 0.1012, 0.5351], ["H", "8f", 0.1362, 0.4555, 0.5096], ["H", "8f", 0.126, 0.3596, 0.5783], ["H", "8f", 0.1792, 0.4317, 0.7402], ["C", "8f", 0.129, 0.2287, 1.0338], ["C", "8f", 0.1461, 0.0998, 0.8976], ["C", "8f", 0.179, 0.2999, 0.0833], ["C", "8f", 0.1993, 0.1772, 0.9499], ["C", "8f", 0.1818, 0.4123, 0.6048], ["O", "8f", 0.0922, 0.0638, 0.0066], ["O", "8f", 0.1564, 0.0743, 0.7469], ["O", "8f", 0.1841, 0.0992, 0.4078], ["F", "8f", 0.0094, 0.2114, 1.0626], ["F", "8f", 0.1056, 0.3474, 0.1592]], "relaxed_in": "r²SCAN+rVV10", "starting_structure": "a measured one from the Crystallography Open Database"}, "values": {"band_gap_eV": 4.49, "gap_type": "direct", "valence_top_at": "zone-boundary point k = (0, 1, 0)", "conduction_bottom_at": "zone-boundary point k = (0, 1, 0)", "least_direct_gap_eV": 4.49, "band_gap_with_spin_orbit_eV": 4.49}, "ground_state": {"method": "r²SCAN+rVV10", "program": "dft", "energy_above_hull_meV_per_atom": 318, "band_gap_eV": 3.56, "magnetic_order": "none"}, "notes_on_the_results": {"notes": ["Spin–orbit coupling doesn't change the gap in r²SCAN on this structure, and so is taken not to change HSE06's.", "The remaining notes are on the crystal's structure and ground state.", "The crystal's relaxation moved far from the starting structure.", "Its volume ends 8% smaller than in the measured structure from which it began."]}, "run_times": {"this_property": ["HSE06 single point with band energies (58 atoms, 12 k-points, bands at 3 k-points): 24 s on 32 vCPUs (AMD EPYC).", "r²SCAN single point, 2 runs (58 atoms): 8 s (16 k-points) and 17 s (75 k-points) on 16 vCPUs (AMD EPYC).", "r²SCAN single point with band energies, 2 runs (58 atoms, 16 k-points): 10 s (bands at 5 k-points) and 30 s (bands at 48 k-points) on 16 vCPUs.", "r²SCAN+SOC single point with band energies (58 atoms, 16 k-points, with a search for the band edges over many further k-points): 35 s on 16 vCPUs (AMD EPYC).", "Together these used 39 vCPU-minutes.", "Of these, the runs added for a study of the band edges with spin–orbit coupling (methods run: r²SCAN, r²SCAN+SOC) used 27 vCPU-minutes.", "A calculation may also rest on runs that weren't added for it."]}}